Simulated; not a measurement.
{"formula": "Au4Ga4Sn3", "space_group": "Immm", "property": "Mössbauer parameters", "of": {"nucleus": "119Sn"}, "method": {"name": "r²SCAN", "program": "dft", "known_error": "In our tests its isomer shifts missed 27 measured ones by 0.12 mm/s on average, and its splittings were typically a quarter off, and too large for tin(II)."}, "notes": ["The parameters are for atoms at rest. Velocities are for the γ ray of 23.87 keV. The splitting has the sign of eQVzz, for the excited level's tabulated quadrupole moment Q of −132 mb (Stone, IAEA, INDC(NDS)-0833, 2021). A site's number counts its element's sites in the structure's order.", "The isomer shift is against CaSnO₃ or SnO₂, from the density at the nucleus by a straight line that is fitted to the measured shifts of 27 sites. How well it ranks similar crystals hasn't been tested.", "Spin–orbit coupling is left out, which can move the gradients at and beside Au and Sn. In our tests it moved some heavy elements' by next to nothing, and Bi's in Bi₂Se₃ by over half.", "The remaining notes are on the crystal's structure and ground state.", "r²SCAN puts grey tin, the reference for Sn, about 0.1 eV per atom too far below white tin, the metal (against the real difference in Mehl et al., arXiv:2010.07168). So a metal's formation energy can be about 0.1 eV too high for each Sn atom, as our fit to measured intermetallics also finds, with a wide scatter. That changes its energy above the hull only where elemental Sn is a competing phase."], "structure": {"cell": {"a": 3.86, "b": 8.04, "c": 14.372}, "sites": [["Au", "4g", 0, 0.2245, 0], ["Au", "4i", 0, 0, 0.2793], ["Ga", "8l", 0, 0.2909, 0.1767], ["Sn", "2c", 0.5, 0.5, 0], ["Sn", "4j", 0.5, 0, 0.1059]], "relaxed_in": "r²SCAN", "starting_structure": "a calculated one from the Alexandria database"}, "values": {"sites": {"Sn1": {"isomer_shift_mm_per_s": 2.98, "quadrupole_splitting_mm_per_s": -0.87, "Vzz_1e21_V_per_m2": 10.4, "asymmetry": 0.23, "Vzz_axis": "along c (towards a neighbouring Au)"}, "Sn2": {"isomer_shift_mm_per_s": 2.84, "quadrupole_splitting_mm_per_s": -0.23, "Vzz_1e21_V_per_m2": 2.82, "asymmetry": 0.16, "Vzz_axis": "along a"}}, "mean_isomer_shift_mm_per_s": 2.89}, "ground_state": {"method": "r²SCAN", "program": "dft", "energy_above_hull_meV_per_atom": 101, "magnetic_order": "none"}, "notes_on_the_results": {"notes": ["At Sn2, a coarser mesh of k-points changes the quadrupole splitting by 0.03 mm/s.", "By Löwdin's projections, Sn1's valence shell holds 1.77 s and 2.19 p electrons, of which the p orbital along the axis of Vzz holds 0.65 electrons, and the two across it 0.77 each on average; Sn2's valence shell holds 1.64 s and 2.36 p electrons, of which the p orbital along the axis of Vzz holds 0.78 electrons, and the two across it 0.79 each on average. These counts move charge from anions to cations, so they compare only between sites with like neighbours, and to about 0.03 electron. In our tests an imbalance of under 0.2 electron followed the gradient poorly. In a few test crystals an s electron was worth about +3.6 mm/s of shift, and a p electron −0.4."]}, "run_times": {"this_property": ["r²SCAN single point with electric field gradients (11 atoms, 1,080 k-points): 28 s on 16 vCPUs (Intel Xeon).", "r²SCAN single point with electric field gradients (11 atoms, 400 k-points): 30 s on 4 vCPUs (AMD EPYC).", "r²SCAN single point (11 atoms, 400 k-points): 40 s on 4 vCPUs (AMD EPYC).", "Together these used 12 vCPU-minutes."]}}